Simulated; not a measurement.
{"formula": "K2PmSmS4", "space_group": "P2/m", "property": "effective masses", "method": {"name": "r²SCAN+rVV10 without spin–orbit coupling or phonons, as the bare bands' conductivity masses, averaged over each edge's carriers at 300 K", "program": "Our DFT code and BoltzTraP2 26.3.1", "known_error": "We have no test with 4f electrons in the core, and in our tests against HSE06 with spin–orbit coupling, r²SCAN's mean masses were 8% off for the electrons of 12 semiconductors and 13% off for the holes of nine, which were mostly too light."}, "notes": ["A carrier's mass is the harmonic mean over directions.", "The distance to the next band is the least at one k-point, among the states within 0.1 eV of the edge.", "Real 4f levels, which are left out, can lie within the gap, and then take the place of a band edge.", "Spin–orbit coupling splits a degenerate valence top, and can make the holes' density-of-states mass lighter.", "Coordinates of k are in the reciprocal axes of the conventional cell.", "The remaining notes are on the crystal's structure and ground state.", "Pm and Sm are calculated as trivalent, with their 4f electrons held in the core, so those moments and levels are left out. Their PAW files are pslibrary's, regenerated with an added f projector that was set by agreement with VASP.", "Sm's empty 4f level may really lie below the conduction band, and narrow the gap.", "The gap in r²SCAN+rVV10 is usually too narrow, unless a real 4f level lies inside it."], "values": {"electron_mass_mₑ": 0.57, "electron_masses_by_direction_mₑ": {"at 3° from the normal to the ab plane": 0.74, "across that direction": 0.51}, "electron_density_of_states_mass_mₑ": 1.2, "effective_density_of_conduction_states_at_300_K_per_cm3": 3.4e+19, "conduction_bottom_at": "zone-boundary point k = (0.5, 0.5, −0.5)", "distance_to_the_next_conduction_band_eV": 0.01, "hole_mass_mₑ": 0.9, "hole_masses_by_direction_mₑ": {"along b": 0.65, "along a": 0.66, "normal to the ab plane": 3.3}, "hole_density_of_states_mass_mₑ": 1.7, "effective_density_of_valence_states_at_300_K_per_cm3": 5.5e+19, "valence_top_at": "Γ", "distance_to_the_next_valence_band_eV": 0.0}, "structure": {"cell": {"a": 7.144, "b": 4.124, "c": 7.661, "beta": 108.11}, "sites": [["K", "1a", 0, 0, 0], ["K", "1e", 0.5, 0.5, 0], ["Pm", "1f", 0, 0.5, 0.5], ["Sm", "1g", 0.5, 0, 0.5], ["S", "2m", 0.2379, 0, 0.7094], ["S", "2n", 0.2652, 0.5, 0.2913]], "relaxed_in": "r²SCAN+rVV10", "starting_structure": "a calculated one from the Alexandria database"}, "ground_state": {"method": "r²SCAN+rVV10", "program": "our DFT code", "energy_above_hull_meV_per_atom": 0, "magnetic_order_without_4f_moments": "none"}, "notes_on_the_results": {"notes": ["The conduction band comes within 0.02 eV of its bottom at Γ too.", "Two bands meet at the valence top, to within 5 meV."]}, "run_times": {"this_property": ["Our DFT code, r²SCAN+rVV10 single point with band energies (8 atoms, 48 k-points, bands at 75 k-points): 8 s on 4 vCPUs (AMD EPYC).", "Our DFT code, r²SCAN+rVV10 single point with band energies, 4 runs (8 atoms, 48 k-points): from 6 s (bands at 320 k-points) to 8 s (bands at 255 k-points) on 16 vCPUs, summing to 27 s.", "BoltzTraP2, band interpolation and Boltzmann transport (8 atoms, 6 bands, 577 irreducible k-points): 7 s on 4 vCPUs (AMD EPYC).", "Together these used 8.2 vCPU-minutes."]}}